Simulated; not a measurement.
{"formula": "MoS2", "space_group": "P6_3/mmc", "property": "point defect", "of": {"defect": "Sb on Mo's site"}, "method": {"name": "DD-RSH-CAM supercell at one k-point, with the atoms relaxed from where r²SCAN+rVV10 left them after a search in PBEsol, and corrected for its size, with r²SCAN+rVV10's changes of energy in a larger supercell of 114 atoms", "program": "VASP 6.6.1, with our DFT code for the band gap and the permittivities, our DFT code for the step to the valence-band top and the gap's change on relaxing, and pydefect 0.10.1 for the correction", "known_error": "This sort of defect wasn't checked systematically, but donors' levels deeper than 0.1 eV were 0.4 eV from measured ones on average, and anion vacancies' 0.2 eV; those tests had no larger supercell and no relaxation in the hybrid. This method failed a later check on impurities of many sorts, though it would have passed without the cases in Ge. It missed 6 of 24 measured levels, and we allowed at most a fifth. With each missed one put at a band edge, it was off by 19% of the gap on average, and a guess of mid-gap by 28%. That leaves out 82 more, which it hadn't settled or hadn't been run for. Of the 17 in hosts other than Ge it missed 3, and was off by 14%, against that guess's 25%. Any check of this hybrid's levels against measurement, here or in the notes, used r²SCAN's step from the supercell's highest filled level to the valence-band top. None was repeated with the hybrid's own step, which is used here. That step is calculated in our DFT code, and is taken to be the same in VASP."}, "notes": ["Charges from +1 to −3 were calculated, in a supercell of 54 atoms whose images lie 9.5 Å apart. There, at one mean-value k-point, away from Γ, VASP relaxed 19 defect structures with PBEsol, and then, with r²SCAN+rVV10, the best at each charge that the defect held. A relaxation stops, often at its first step in the second functional, once it is predicted to gain under 4 meV more in the first or 8 meV in the second, and that gain is counted. One that runs out of steps may have up to 50 meV left. The size correction (after Kumagai and Oba) uses a static permittivity of 5.8 to 14.8 by axis.", "Only the nearest neighbours are listed, so longer bonds may be left out."], "caution": "The crystal's structure or ground state is in some doubt; see the notes after the results.", "structure": {"cell": {"a": 3.173, "c": 12.435}, "sites": [["Mo", "2c", "1/3", "2/3", 0.25], ["S", "4f", "1/3", "2/3", 0.6249]], "relaxed_in": "r²SCAN+rVV10", "starting_structure": "a measured one from the Crystallography Open Database"}, "values": {"host_band_gap_eV": 1.34, "stable_charges": [0, -1], "further_charges_may_be_stable": true, "transition_levels": [{"charges": "0/-1", "above_valence_band_eV": 0.27, "below_conduction_band_eV": 1.08}]}, "ground_state": {"method": "r²SCAN+rVV10", "program": "our DFT code", "energy_above_hull_meV_per_atom": 0, "magnetic_order": "none"}, "notes_on_the_results": {"notes": ["VASP then relaxed the perfect cell and five of the defect's structures in DD-RSH-CAM, on the same lattice but without dispersion forces. The perfect cell's atoms moved by up to 0.02 Å, which gained 0.23 eV, and the defect's structures were given the same moves beforehand. The valence-band top is the perfect cell's highest level, moved by DD-RSH-CAM's own step from its k-point to the true top. The gap of 1.34 eV is DD-RSH-CAM's by our DFT code on r²SCAN's structure, less the 0.14 eV by which relaxing narrowed it in the crystal's own cell. The step from the perfect cell's highest filled level to the valence-band top is 0.35 eV, by two DD-RSH-CAM runs in our DFT code: the relaxed perfect supercell at its one k-point, and the crystal's own cell on a k-mesh, with its atoms given that part of the supercell's moves which keeps the crystal's symmetry. Having only one k-point shifts that level, usually downwards through the exact exchange, and counting the step from it cancels that error. DD-RSH-CAM's share of exact exchange falls from 100% at short range to 8% at long range, which is the inverse of the crystal's electronic permittivity, and is half way between at 0.3 Å. Where a band edge is made of d levels whose shell isn't full, DD-RSH-CAM's gap can be far too wide: by 1 to 3 eV in the monoxides from MnO to NiO (Liu et al., 2020, J. Phys.: Condens. Matter 32, 015502). In our tests it is 0.7 eV too wide in TiO₂, whose shell is empty, and in LiCoO₂, whose cobalt has no moment, it is 6.5 eV where HSE06 gives 4.2.", "With r²SCAN+rVV10, VASP also relaxed the states that are stable or nearly so in a larger supercell, of 114 atoms whose images lie 13.8 Å apart, and corrected them likewise. That changed their energies by −0.07 eV at 0, −0.30 eV at −1 and −0.31 eV at −2. DD-RSH-CAM wasn't run in that cell, and its energies at those charges are given the same changes. A still larger cell might move a level by up to as much again, either way.", "Not every state passed its checks in the larger supercell: at a charge of +1, a carrier that was held in the first cell didn't stay localised there. So that cell gives no settled energy at a charge of +1. Any figure for that charge is only rough, and takes its change from the nearest states that passed, as −0.07 eV at +1.", "As the Fermi level rises through the gap, the defect's charge goes from 0 to −1. (0/−1) lies 0.27 eV above the valence-band top and 1.08 eV below the conduction-band bottom. It isn't known whether the defect can turn positive.", "At a charge of 0, with one unpaired electron and 73% of the atoms' spin on three Mo, it has 6 S at 2.47 to 2.53 Å, where Mo had 6 S at 2.39 Å. At a charge of −1, it has 6 S at 2.48 Å, where Mo had 6 S at 2.39 Å.", "The defect's own relaxation in DD-RSH-CAM gained 0.00 eV at +1, 0.01 eV at 0, 0.01 eV at −1, 0.00 eV at −2 and 0.01 eV at −3.", "No figures are given for its capture of an electron at a charge of 0, since the larger supercell changed the energies of the two charges very unequally, but the atoms' relaxation between them was calculated only in the smaller one.", "The remaining notes are on the crystal's structure and ground state.", "At its size, the gap in r²SCAN+rVV10 is typically 20 to 40% too narrow, by our tests, and can be under half the real one."]}, "run_times": {"this_property": ["Our DFT code, r²SCAN DFPT permittivity and Born charges with their ground state (6 atoms, 243 k-points, further k-points of its own for the field's response): 32 s on 4 vCPUs (Intel Xeon).", "Our DFT code, RPA@r²SCAN dielectric matrix at one q-point with its ground state (6 atoms, 9 k-points, 973 empty bands, 150 eV screening cutoff): 5 s on 16 vCPUs (AMD EPYC).", "Our DFT code, DD-RSH-CAM single point (6 atoms, 243 k-points): 16 s on 16 vCPUs (AMD EPYC).", "Our DFT code, DD-RSH-CAM's screened stand-in single point with band energies (6 atoms, 243 k-points, bands at 4 k-points): 43 s on 16 vCPUs (AMD EPYC).", "Our DFT code, r²SCAN single point, 2 runs (6 atoms): 4 s (98 k-points) and 9 s (432 k-points) on 4 vCPUs (Intel Xeon).", "Our DFT code, r²SCAN single point with band energies, 4 runs (6 atoms): from 7 s (98 k-points, bands at 8 k-points) to 11 s (98 k-points, bands at 79 k-points) on 4 vCPUs (Intel Xeon), summing to 34 s.", "Our DFT code, HSE06 single point with band energies (6 atoms, 243 k-points, bands at 4 k-points): 47 s on 16 vCPUs (Intel Xeon).", "Our DFT code, r²SCAN DFPT Γ-point phonons, permittivity and Born charges with their ground state (6 atoms, 243 k-points, further k-points of its own for the field's response): 12 s on 16 vCPUs (Intel Xeon).", "pydefect, finite-size charge corrections, 30 runs: 2 to 3 s each on 4 vCPUs (AMD EPYC), summing to 74 s.", "Our DFT code, DD-RSH-CAM single point of the perfect supercell for the step to the valence-band top (54 atoms, 1 k-point): 13 s on 16 vCPUs (Intel Xeon).", "Our DFT code, DD-RSH-CAM single point with band edges, on the relaxed atoms, for the step to the valence-band top (6 atoms, 162 k-points): 13 s on 16 vCPUs (Intel Xeon).", "Our DFT code, DD-RSH-CAM single point with band edges for the step to the valence-band top (6 atoms, 162 k-points): 17 s on 16 vCPUs (Intel Xeon).", "Its runs, timed or not, include those on the perfect crystal, and the semilocal search for the defect's structures."]}}